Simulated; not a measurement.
{"formula": "NiRh6Cu", "space_group": "C2/m", "property": "relaxed structure and formation energy", "method": {"name": "r²SCAN", "program": "dft", "known_error": "On magnetic metals in our tests, it missed measured formation enthalpies by 0.08 eV per atom and volumes by 2% on average. Its competing phases and elements may have used any of our builds. Put on one zero, their energies agreed within 0.13 meV per atom in nine of ten, but about one magnetic run in fifty ended in another state."}, "notes": ["A learned potential took the relaxation's first steps, and DFT finished it. No distortion of lower symmetry was looked for, except any that an order of spins or orbitals brings, so the crystal may be unstable against one.", "The hull is built from a list of measured and predicted phases of these elements, in the same method. Most of those were relaxed by a learned potential and then loosely by DFT, which in a few left the potential's cell as it was.", "In our tests the cohesive energies of 22 transition metals missed by 0.4 eV per atom on average, and a compound carries its elements' errors in proportion.", "The states at the Fermi level are averaged over about 0.1 eV.", "A label such as Rh1 counts that element's sites, in the structure's order.", "The formation energy is relative to ferromagnetic fcc Ni, fcc Rh and fcc Cu.", "Our list of phases has no other structure of this formula, so none was compared.", "r²SCAN can give a metal moments that are too large, or that the real one lacks, and can choose the wrong order."], "structure": {"cell": {"a": 8.399, "b": 3.739, "c": 7.49, "beta": 116.49}, "sites": [["Ni", "2a", 0, 0, 0], ["Rh", "4i", 0.2504, 0, 0.3746], ["Rh", "4i", 0.2493, 0, 0.8752], ["Rh", "4i", 0.4991, 0, 0.754], ["Cu", "2c", 0, 0, 0.5]], "relaxed_in": "r²SCAN", "before_relaxation": {"source": "a calculated one from the Alexandria database", "space_group": "C2/m", "cell": {"a": 8.504, "b": 3.783, "c": 7.583, "beta": 116.48}, "sites": [["Ni", "2a", 0, 0, 0], ["Rh", "4i", 0.2505, 0, 0.3747], ["Rh", "4i", 0.2496, 0, 0.8751], ["Rh", "4i", 0.4992, 0, 0.7542], ["Cu", "2c", 0, 0, 0.5]]}}, "values": {"formation_energy_eV_per_atom": 0.024, "energy_above_hull_meV_per_atom": 24, "cohesive_energy_eV_per_atom": 5.13, "band_gap_eV": 0.0, "states_at_fermi_level_per_eV_per_atom": 0.96, "unenhanced_sommerfeld_coefficient_mJ_per_K2_per_mol_of_atoms": 2.26, "density_g_per_cm3": 11.67, "volume_Å3_per_atom": 13.16, "magnetic_order": "ferromagnetic", "kind_of_order_is_decided_in_this_method": true, "net_moment_μB_per_formula_unit": 2.04, "dimensions_of_bonding": 3, "is_polar": false, "nearest_neighbours_Å": {"Ni–Rh": 2.62, "Rh–Rh": 2.63, "Rh–Cu": 2.65}, "neighbours": {"Ni": "12 Rh (4 at 2.62 and 8 at 2.65 Å) [cuboctahedron]", "Rh1": "8 Rh (6 at 2.65, 1 at 2.67 and 1 at 2.68 Å), 3 Cu (2 at 2.65 and 1 at 2.66 Å) and 1 Ni at 2.65 Å [cuboctahedron]", "Rh2": "8 Rh (2 at 2.63, 2 at 2.64 and 4 at 2.65 Å), 3 Ni at 2.65 Å and 1 Cu at 2.65 Å [cuboctahedron]", "Rh3": "2 Ni at 2.62 Å, 8 Rh at 2.63 to 2.68 Å and 2 Cu at 2.67 Å [cuboctahedron]", "Cu": "12 Rh (6 at 2.65, 2 at 2.66 and 4 at 2.67 Å) [cuboctahedron]"}, "shortest_distances_of_other_pairs_Å": {"Ni–Ni": 3.74, "Cu–Cu": 3.74, "Ni–Cu": 3.74}, "lowest_mixture_of_other_formulas": [{"formula": "Rh", "share_of_atoms": 0.719}, {"formula": "Ni4Rh", "space_group": "I4/m", "share_of_atoms": 0.156, "formation_energy_eV_per_atom": -0.002, "structure_is_from": "Alexandria"}, {"formula": "Cu", "share_of_atoms": 0.125}], "energy_above_that_mixture_meV_per_atom": 24}, "run_times": {"relaxation_and_ground_state": ["The learned potential PET-OMat, first guess at the structure, which DFT may not use (8 atoms): 8 s on 4 vCPUs (AMD EPYC).", "r²SCAN single point, 2 runs (8 atoms): 19 s (375 k-points, light settings) and 21 s (98 k-points, spin-polarised) on 4 vCPUs (AMD EPYC).", "r²SCAN single point, 14 runs (spin-polarised): from 7 s (8 atoms, 384 k-points, light settings) to 3.0 min (32 atoms, 320 k-points) on 16 vCPUs (Intel Xeon), summing to 11 min.", "r²SCAN relaxation (8 atoms, 400 k-points, spin-polarised, 5 steps): 24 s on 16 vCPUs (Intel Xeon).", "r²SCAN single point with band energies (8 atoms, 1,280 k-points, bands at 588 k-points, spin-polarised): 80 s on 16 vCPUs (Intel Xeon).", "Together these used 3.6 vCPU-hours."]}}